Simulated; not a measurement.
{"formula": "BaNbO3", "space_group": "Pm-3m", "property": "plasma frequency and Fermi velocity", "method": {"name": "r²SCAN", "program": "The DFT code and BoltzTraP2 26.3.1", "known_error": "In our tests on 28 metals, its plasma frequencies missed the measured ones by 13% in the median and were mostly too high, most of all in the magnets Fe and FeSn, at 1.7 and 2.6 times the measured."}, "notes": ["BoltzTraP2 interpolated the bands from 140 irreducible k-points. The sums over the Fermi surface are at 300 K, without spin–orbit coupling. The plasma frequency is Drude's, unscreened. All electrons are taken to have one mean free path λ, which isn't calculated. Correlations that make electrons heavier are left out."], "values": {"plasma_frequency_eV": 4.69, "rms_fermi_velocity_1e5_m_per_s": 6.82, "resistivity_times_mean_free_path_1e-16_ohm_m2": 15.2}, "structure": {"cell": {"a": 4.1}, "sites": [["Ba", "1a", 0, 0, 0], ["Nb", "1b", 0.5, 0.5, 0.5], ["O", "3c", 0, 0.5, 0.5]], "relaxed_in": "r²SCAN", "starting_structure": "a calculated one from the Materials Project"}, "ground_state": {"method": "r²SCAN", "program": "dft", "energy_above_hull_meV_per_atom": 0, "magnetic_order": "none"}, "run_times": {"this_property": ["r²SCAN single point with band energies, 3 runs (5 atoms, 686 k-points): from 3 s (bands at 140 k-points) to 7 s (bands at 320 k-points) on 4 vCPUs (AMD EPYC), summing to 14 s.", "BoltzTraP2, band interpolation and Boltzmann transport, 2 runs (5 atoms, 3 bands): 6 s (56 irreducible k-points) and 6 s (140 irreducible k-points) on 4 vCPUs (AMD EPYC).", "Together these used 1.7 vCPU-minutes."]}}